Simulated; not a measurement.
{"formula": "KCuPuSe3", "space_group": "Cmcm", "property": "effective masses", "method": {"name": "r²SCAN+rVV10 without spin–orbit coupling or phonons, as the bare bands' conductivity masses, averaged over each edge's carriers at 300 K", "program": "The DFT code and BoltzTraP2 26.3.1", "known_error": "We have no test on magnets or on bands as narrow as its electrons', whose masses depend strongly on the functional, and whose real carriers often hop as small polarons."}, "notes": ["A carrier's mass is the harmonic mean over directions.", "The distance to the next band is the least at one k-point, among the states within 0.1 eV of the edge.", "The moments are held in their order, which a real crystal may have lost at 300 K. Another order, even of nearly the same energy, can halve or double a heavy mass.", "Values are capped at 50 mₑ. A heavier mass is only rough, and the interpolation's noise can make it far too light.", "In reality an actinide's 5f bands are much changed by spin–orbit coupling and by correlation, which are left out, so the figures for any edge that is made of them are only a rough guide.", "The remaining notes are on the crystal's structure and ground state.", "A partly filled 5f shell has several states in r²SCAN, and a calculation can end in one that is up to 0.1 eV per atom above the lowest, with another gap and another ranking of the magnetic orders.", "r²SCAN puts the filled 5f levels of plutonium too high and the empty ones too low, so the real gap may be much wider than r²SCAN's.", "r²SCAN+rVV10 can choose the wrong magnetic order, or give one to a crystal that really has none."], "caution": "Some of these results are doubtful; see the notes after them.", "structure": {"cell": {"a": 4.118, "b": 14.148, "c": 10.646}, "sites": [["K", "4c", 0, 0.2542, 0.25], ["Cu", "4c", 0, 0.534, 0.25], ["Pu", "4a", 0, 0, 0], ["Se", "4c", 0, 0.9345, 0.25], ["Se", "8f", 0, 0.3714, 0.562]], "relaxed_in": "r²SCAN+rVV10", "starting_structure": "a calculated one from the Open Quantum Materials Database"}, "values": {"electron_mass_mₑ": 9.5, "electron_masses_by_direction_mₑ": {"along a": 4.3, "along c": 12, "along b": "over 50"}, "electron_density_of_states_mass_mₑ": 7.5, "effective_density_of_conduction_states_at_300_K_per_cm3": 5.2e+20, "distance_to_the_next_conduction_band_of_its_spin_eV": 0.0, "hole_mass_mₑ": 2.7, "hole_masses_by_direction_mₑ": {"along c": 1.1, "along a": 5.8, "along b": "over 50"}, "hole_density_of_states_mass_mₑ": 4.1, "effective_density_of_valence_states_at_300_K_per_cm3": 2.1e+20, "distance_to_the_next_valence_band_of_its_spin_eV": 0.15}, "ground_state": {"method": "r²SCAN+rVV10", "program": "dft", "energy_above_hull_meV_per_atom": 0, "magnetic_order": "antiferromagnetic", "kind_of_order_is_decided_in_this_method": false}, "notes_on_the_results": {"notes": ["Electrons: 4.30 mₑ along a, 12.1 along c and over 2700 along b, with a harmonic mean of 9.51. Their density-of-states mass, with all bands and valleys, is 7.50 mₑ. At the edge's own wavevector, the next band of its spin lies 0.07 eV higher. Among the states within 0.1 eV of the edge, that vertical distance falls to zero.", "Holes: 1.06 mₑ along c, 5.76 along a and 490 along b, with a harmonic mean of 2.68. Their density-of-states mass, with all bands and valleys, is 4.12 mₑ. At the edge's own wavevector, the next band of its spin lies 0.24 eV lower. Among the states within 0.1 eV of the edge, that vertical distance falls to about 0.15 eV.", "The gap of these bands, 0.22 eV, is well under HSE06's, 0.98, so their edges may be other states than the real ones, or have other shapes.", "The magnetic cell is twice as large as the crystal's primitive cell. That folds the bands, so the next band can be the same one, brought from another wavevector.", "The remaining notes are on the crystal's structure and ground state.", "The ground state's moments on plutonium are the spins alone, without the orbital moments that spin–orbit coupling brings. The real moments on plutonium, and their order, may be quite different, or they may vanish.", "The magnetic order is undecided, since the lowest states are too close to rank with confidence.", "The ground state's band edges weren't searched for again with spin–orbit coupling, so its gap with that may be too wide."]}, "run_times": {"this_property": ["r²SCAN+rVV10 single point with band energies, 9 runs (24 atoms, 72 k-points, spin-polarised): from 6.6 min (bands at 24 k-points) to 29 min (bands at 160 k-points) on 16 vCPUs, summing to 2.4 h.", "BoltzTraP2, band interpolation and Boltzmann transport (24 atoms, 28 bands, 408 irreducible k-points): 11 s on 4 vCPUs (AMD EPYC).", "Together these used 38 vCPU-hours."]}}